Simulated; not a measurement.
{"formula": "ZnIn2Se4", "space_group": "I-4", "property": "vacancy", "of": {"defect": "In vacancy", "site": ["In", "2c", 0, 0.5, 0.25], "charge": 0}, "method": {"name": "r²SCAN+rVV10 supercell, relaxed in a fixed cell", "program": "dft", "known_error": "In 25 pure metals the vacancy's energy was 0.3 eV from the measured one on average and up to 1.1 eV off, and five vacancies other than O's in compounds with a gap were 0.2 to 1.1 eV too low; no alloy or metallic compound was checked, and of magnetic compounds only two oxides, whose O vacancies were 0.3 and 0.9 eV too high."}, "notes": ["It is in a supercell of 63 atoms that repeats every 11.5 Å.", "In the compound the chemical potential of In is at most its element's, and wherever it is lower, the vacancy costs less by as much.", "Only the neutral defect was calculated, though in a crystal with a gap a charged one may cost less.", "An element's sites are numbered in the order in which the structure lists them.", "The remaining notes are on the crystal's structure and ground state.", "The gap in r²SCAN+rVV10 is typically 20 to 30% too narrow, by our tests."], "structure": {"cell": {"a": 5.702, "c": 11.535}, "sites": [["Zn", "2a", 0, 0, 0], ["In", "2b", 0, 0, 0.5], ["In", "2c", 0, 0.5, 0.25], ["Se", "8g", 0.2153, 0.2635, 0.8685]], "relaxed_in": "r²SCAN+rVV10", "starting_structure": "a measured one from the Crystallography Open Database"}, "values": {"formation_energy_with_its_atom_put_in_its_element_eV": 3.65, "the_same_with_no_atom_moved_eV": 4.95, "element_as": "fcc In (space group Fm-3m)", "change_of_net_moment_muB": 1.0}, "ground_state": {"method": "r²SCAN+rVV10", "program": "dft", "energy_above_hull_meV_per_atom": 0, "magnetic_order": "none"}, "notes_on_the_results": {"notes": ["Of the sites that DFT relaxed, the cheapest is In2.", "Relaxing moves the nearest atoms: 4 Se by 0.45 to 0.67 Å inwards. The distances that shorten by 0.4 Å or more, to under 3.6 Å, are 1 Se–Se from 4.42 to 2.42 Å, 1 Se–Se from 4.42 to 3.24 Å and 4 Se–Se from 4.15 to 3.55 Å.", "The crystal's gap in r²SCAN+rVV10 is 1.47 eV, and the vacancy leaves 1.0 empty states in it, about 1.1 eV above the valence band. Its filled levels lie up to about 0.2 eV above the valence band.", "A learned potential (PET-OMat) gave DFT its first guesses. It also pushed the atoms around this vacancy to look for other minima, and the lowest that it reached in that way led DFT to the form that counts. Such a search can miss a still lower one. Six further starting structures for DFT had a new bond between two of the vacancy's anions, or one anion moved into the empty site. Those gave no clearly lower form. Also relaxed: In2 from its first guess, 0.37 eV higher (its largest move is Se's 0.84 Å, its shortest new contact is Se–Se at 2.75 Å and its highest filled level lies about 0.8 eV above the valence band); In1 from a pushed guess, 0.57 eV higher (its largest move is In's 2.66 Å and its shortest new contact is Se–Se at 2.40 Å); In1 from a starting structure with bonded anions, 0.83 eV higher (its largest move is Se's 1.31 Å and its shortest new contact is Se–Se at 2.46 Å); In1 from its first guess, 1.09 eV higher; In1 from a starting structure with bonded anions, 1.17 eV higher; In1 from a starting structure with an anion in the empty site, 1.32 eV higher."]}, "run_times": {"this_property": ["The learned potential PET-OMat, relaxations of a supercell with a vacancy (62 atoms, 2 defect positions): 38 s on 16 vCPUs (Intel Xeon).", "r²SCAN+rVV10 relaxation in a fixed cell, 25 runs (4 k-points): from 28 s (63 atoms, 5 steps) to 2.9 min (62 atoms, spin-polarised, 7 steps) on 16 vCPUs, summing to 36 min.", "r²SCAN+rVV10 single point, 31 runs (62 atoms, spin-polarised): from 43 s (4 k-points) to 3.7 min (3×3×3 k-mesh) on 16 vCPUs, summing to 36 min.", "r²SCAN+rVV10 single point, 2 runs (7 atoms): 8 s (36 k-points) and 27 s (243 k-points) on 4 vCPUs (Intel Xeon).", "Together these used 20 vCPU-hours.", "Its runs, timed or not, include those on the perfect crystal, but not any shared ones behind its element's energy."]}}